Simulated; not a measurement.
{"formula": "Li4HfVO6", "space_group": "C2", "property": "refractive index and optical absorption", "method": {"name": "r²SCAN+U by independent particles, moved to HSE06's gap, without excitons, local fields, phonons or spin–orbit coupling", "program": "dft", "known_error": "We have no test on magnets, and in our tests on 54 other crystals with direct gaps over 1.2 eV, it missed the refractive index measured below the gap by 3% on average."}, "notes": ["The onsets share the error of HSE06's gap. In our tests on seven magnetic oxides of Ti or V, HSE06's gap was 0.9 to 2.2 eV wider than the measured one.", "The remaining notes are on the crystal's structure and ground state.", "r²SCAN+U can choose the wrong magnetic order, or give one to a crystal that really has none.", "A U can give moments to a compound with one d electron that really has none, as it does the metal SrVO₃, and VO₂, whose ions really pair."], "caution": "Some of these results are doubtful; see the notes after them.", "values": {"refractive_index_at_long_wavelengths": 1.97, "electronic_permittivity": 3.89, "refractive_index_at_589_nm": 2.02, "refractive_index_at_589_nm_by_polarisation": {"at 36° from c": 1.93, "along b": 2.01, "at 17° from a": 2.11}, "birefringence_at_long_wavelengths": 0.157, "birefringence_at_589_nm": 0.179, "abbe_number": 27, "onset_of_direct_absorption_at_1_per_μm_eV": 3.12, "onset_above_band_gap_eV": 0.05, "onset_of_direct_absorption_at_10_per_μm_eV": 4.76, "direct_absorption_at_589_nm_per_μm": 0, "efficiency_of_an_ideal_solar_cell_0.5_μm_thick_by_direct_absorption_percent": 1.4}, "structure": {"cell": {"a": 5.14, "b": 9.017, "c": 5.086, "beta": 108.63}, "sites": [["Li", "2a", 0, 0, 0], ["Li", "2a", 0, 0.3117, 0], ["Li", "2a", 0, 0.6778, 0], ["Li", "2b", 0, 0.1572, 0.5], ["Hf", "2b", 0, 0.4979, 0.5], ["V", "2b", 0, 0.8271, 0.5], ["O", "4c", 0.227, 0.6652, 0.7391], ["O", "4c", 0.2315, 0.8307, 0.2786], ["O", "4c", 0.2407, 0.9787, 0.733]], "relaxed_in": "r²SCAN+U (U = 1 eV on V)", "starting_structure": "a calculated one from the Open Quantum Materials Database"}, "ground_state": {"method": "r²SCAN+U", "program": "dft", "energy_above_hull_meV_per_atom": 46, "magnetic_order": "antiferromagnetic", "kind_of_order_is_decided_in_this_method": false}, "notes_on_the_results": {"notes": ["Every transition is moved up by 1.66 eV, which makes the least direct gap 3.12 eV, as in HSE06. The band gap in HSE06 is 3.07 eV, and without phonons nothing is absorbed between the two.", "The transition across r²SCAN+U's least direct gap is forbidden or nearly so: its Kane energy 2|p|²/m is under 0.01 eV. No transition at that point up to 3.0 eV higher has a mean Kane energy of 1 eV.", "Some polarisation reaches 1 per μm at 3.12 eV, and each has done so by 4.00 eV. But they don't all reach it at once until 4.68 eV.", "Up to 10 eV, the mean ε₂, smoothed by 0.1 eV, has peaks of 3.0 at 5.6 eV, 4.8 at 8.0 eV and 4.7 at 9.0 eV.", "Sunlight (AM1.5G) offers 1.5 mA/cm² above the band gap of 3.07 eV, of which a film 500 nm thick on a mirror, with no reflection at its front, absorbs 0.5 by direct transitions. With only the radiative loss of a perfect absorber with that gap, a film's efficiency would be 1.4%. That is as uncertain as the absorption near the edge.", "The shift exceeds the gap that it corrects, so the strength of the absorption near the edge is uncertain. Where that absorption is strong, the index is uncertain too, even at long wavelengths. In a magnet one shift for all transitions is crude, and those within an ion's own shell, which colour many such crystals, are missing.", "The remaining notes are on the crystal's structure and ground state.", "The magnetic order is undecided, since the lowest states are too close to rank with confidence.", "The gap depends on the order: in r²SCAN+U and on the same k-points, another state, with a net moment of 1.0 μB per formula unit, has a gap that is 0.14 eV narrower."]}, "run_times": {"this_property": ["HSE06 single point with band energies (24 atoms, 32 k-points, bands at 2 k-points, spin-polarised): 1.7 min on 16 vCPUs (Intel Xeon).", "r²SCAN+U single point with independent-particle optics (24 atoms, 192 k-points, 164 bands, k·p interpolation between the k-points, spin-polarised): 2.8 min on 16 vCPUs (Intel Xeon).", "r²SCAN+U single point with independent-particle optics (24 atoms, 192 k-points, 1 k-point for the optics, 49 empty bands, spin-polarised): 82 s on 16 vCPUs (Intel Xeon).", "Together these used 93 vCPU-minutes."]}}